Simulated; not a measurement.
{"formula": "Cs3TiCl7", "space_group": "P4/mbm", "property": "relaxed structure and formation energy", "method": {"name": "r²SCAN+rVV10", "program": "dft"}, "notes": ["A learned potential took the relaxation's first steps, and DFT finished it. No distortion of lower symmetry was looked for, except any that an order of spins or orbitals brings, so the crystal may be unstable against one.", "The hull is built from a list of measured and predicted phases of these elements, in the same method. Most of those were relaxed by a learned potential and then loosely by DFT, which in a few left the potential's cell as it was.", "In our tests the cohesive energies of 22 transition metals missed by 0.4 eV per atom on average, and a compound carries its elements' errors in proportion.", "A label such as Cs1 counts that element's sites, in the structure's order.", "The formation energy is relative to bcc Cs, ω-Ti (lower in r²SCAN+rVV10 than its usual form) and Cl₂ molecules.", "Our list of phases has no other structure of this formula, so none was compared.", "The gap of a halide in r²SCAN+rVV10 is typically 25 to 35% too narrow, by our tests."], "values": {"formation_energy_eV_per_atom": -2.223, "energy_above_hull_meV_per_atom": 32, "cohesive_energy_eV_per_atom": 3.72, "band_gap_eV": 2.06, "gap_is_direct": true, "least_direct_gap_eV": 2.06, "density_g_per_cm3": 3.31, "volume_Å3_per_atom": 31.67, "magnetic_order": "none", "dimensions_of_bonding": 3, "is_polar": false, "nearest_neighbours_Å": {"Ti–Cl": 2.34, "Cs–Cl": 3.43}, "neighbours": {"Cs1": "6 Cl (2 at 3.58 and 4 at 3.67 Å) [CsCl₆ octahedron; 8 more Cl at 4.28 Å]", "Cs2": "10 Cl at 3.43 to 3.63 Å", "Ti": "6 Cl at 2.34 Å [TiCl₆ octahedron]", "Cl1": "6 Cs (2 at 3.58 and 4 at 3.63 Å)", "Cl2": "1 Ti at 2.34 Å and 4 Cs (2 at 3.58 and 2 at 3.67 Å)", "Cl3": "1 Ti at 2.34 Å and 3 Cs (1 at 3.43 and 2 at 3.54 Å)"}, "lowest_mixture_of_other_formulas": [{"formula": "Cs2TiCl6", "space_group": "Fm-3m", "share_of_atoms": 0.818, "formation_energy_eV_per_atom": -2.236, "structure_is_from": "the Materials Project"}, {"formula": "CsCl", "space_group": "Pm-3m", "share_of_atoms": 0.182, "formation_energy_eV_per_atom": -2.341, "structure_is_from": "the Materials Project"}], "energy_above_that_mixture_meV_per_atom": 32}, "structure": {"cell": {"a": 9.866, "c": 7.158}, "sites": [["Cs", "2a", 0, 0, 0], ["Cs", "4h", 0.178, 0.678, 0.5], ["Ti", "2d", 0, 0.5, 0], ["Cl", "2b", 0, 0, 0.5], ["Cl", "4g", 0.1675, 0.6675, 0], ["Cl", "8k", 0.3817, 0.8817, 0.2326]], "relaxed_in": "r²SCAN+rVV10", "before_relaxation": {"source": "a calculated one from the Alexandria database", "space_group": "P4/mbm", "cell": {"a": 10.228, "c": 7.326}, "sites": [["Cs", "2a", 0, 0, 0], ["Cs", "4h", 0.1809, 0.6809, 0.5], ["Ti", "2d", 0, 0.5, 0], ["Cl", "2b", 0, 0, 0.5], ["Cl", "4g", 0.1633, 0.6633, 0], ["Cl", "8k", 0.3853, 0.8853, 0.229]]}}, "notes_on_the_results": {"notes": ["The relaxed crystal is itself among the listed phases, one from Alexandria.", "No moments survive from a start with parallel spins.", "The band gap is direct, at Γ."], "on_the_method": {"known_error": "On compounds with a large volume per atom in our tests, it missed measured formation enthalpies by 0.06 eV per atom and volumes by 1.7% on average. Its competing phases and elements may have used any of our builds. Put on one zero, their energies agreed within 0.13 meV per atom in nine of ten, but about one magnetic run in fifty ended in another state."}}, "run_times": {"relaxation_and_ground_state": ["The learned potential PET-MAD, first guess at the structure, which DFT may not use (22 atoms): 16 s on 4 vCPUs (AMD EPYC).", "r²SCAN+rVV10 single point, 2 runs (22 atoms): 15 s (54 k-points) and 67 s (16 k-points, spin-polarised) on 4 vCPUs.", "r²SCAN+rVV10 relaxation (22 atoms, 16 k-points, 5 steps): 8 s on 16 vCPUs (Intel Xeon).", "r²SCAN+rVV10 single point with band energies, 2 runs (22 atoms, 16 k-points): 6 s (bands at 13 k-points) and 24 s (bands at 31 k-points) on 16 vCPUs.", "Together these used 17 vCPU-minutes."]}}